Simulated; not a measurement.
{"defect": "Al in place of Ti", "place": "in the electrode's outer plane at interface 1", "stack": "amorphous Ta₂O₅ between TiN(001) electrodes with 5.2 more O per nm²", "series": ["The electrode's outermost Ti site at interface 1, in a stack of amorphous Ta₂O₅ between TiN(001) electrodes with 5.2 more O per nm², by what takes it", "Al in place of Ti, in a stack of amorphous Ta₂O₅ between TiN(001) electrodes with 5.2 more O per nm², by its depth"], "model": "The clean cell has 282 atoms and an area of 116 Å², with sides of 10.8 and 10.8 Å. It repeats the electrode and the oxide with no vacuum, so it's a shorted capacitor with two interfaces, whose outer planes of metal are 21.3 Å apart. The electrode is 5 atomic planes of rock-salt TiN(001). It has r²SCAN's lattice. The oxide has 6 O atoms beyond its formula for each interface. So thin a glass lies partly in layers along the electrodes. The learned potential PET-MAD melted the oxide and cooled it over 19 ps to its bulk's density, with springs that kept the electrode whole and the layers from mixing. r²SCAN took the lowest of 3 such stacks, tried 28 local disturbances on it (none of the last round lowered it by over 0.06 eV), and relaxed its atoms and period. It is one model, and a real interface has many structures. A barrier comes from a straight line through the oxide's inner potentials, extended towards the metal, though in a glass they can bend. ", "method": "Plane-wave PAW DFT, with waves that fade out about a cutoff of 510 eV and end at 561, a shifted 2×2×1 k-mesh and 0.2 eV of Gaussian smearing, extrapolated to none. The meta-GGA r²SCAN relaxed all the atoms. The screened hybrid HSE06, the meta-GGA LAK and the GGA PBEsol are single points on its structures. Each functional's last run had a search for lower electronic states, and a free spin unless a note says otherwise. A hybrid gives the oxide the widest gap of these, and is the least suited to the metal. The learned potential PET-MAD relaxed 11 starts at this site. r²SCAN relaxed 1 of the resulting forms. Before r²SCAN's lowest form was chosen, another learned potential relaxed 64 distortions of the best so far, and r²SCAN relaxed 2 of the new forms that it gave. The lattice is the clean stack's. Every formation energy includes r²SCAN's step to a 4×4×1 mesh, which is −0.03 eV. The oxide's band edges are its bulk's in the same functional, lined up by the potential at its inner atoms. A glass's lie in the tails of its bands. The cell is neutral, so any charge on the defect comes from the electrodes, whose Fermi level sets it. Every value is for this cell's 8.6 × 10¹³ defects per cm², with no correction to a lone defect. Inside the oxide that density favours smaller charges, lowers a positive defect's levels and raises a negative one's. No value has vibrations or temperature.", "known_errors": "Against 10 measured barriers for electrons, in stacks with stoichiometric interfaces, HSE06 was 1.34 eV off on average (42% of their size), mostly too low. That failed our check, as it did no better between like cases than predicting no change. Against 8 measured barriers for electrons, in stacks with oxidised interfaces, HSE06 was 0.80 eV off on average (25% of their size), mostly too low. That failed our check, as it did no better between like cases than predicting no change. A defect's shift of the barrier had the measured sign in 9 of 9 cases in HSE06, as a median over sites, though 7 of those medians were under 0.1 eV. No formation energy or size of a shift was checked. Where this model's barriers differ from a real gate's, a defect inside the oxide can take another charge there, and its energy differs by about its charge times that. In r²SCAN, doubling the cell's area (at one k-point) lowered the formation energies of charged defects inside the oxide by 0.07 to 0.21 eV in HfO₂ (four cases, averaging 3.5% of their mean size) and by 0.4 to 0.5 eV in SiO₂ (three, 23%). It moved two in amorphous Al₂O₃ by −0.1 and +0.7 eV, the second of which had rebuilt the small cell's glass, and two at an interface by up to 0.06 eV. A harder search, from other random starts, agreed within 0.02 eV in 22 of 23 sampled cases, and lowered one O vacancy in a glass by 1.4 eV (23%). Both used only PET-MAD. Further starts from another learned potential lowered 5 of 50 cases by over 0.1 eV, by a median of 0.4 eV (19%) and up to 4.8, and the method says whether this case had those. No search annealed, so a lower form can still be missed, above all in a glass.", "conventions": "A formation energy exchanges atoms with fcc Al and hcp Ti. A solid element has its r²SCAN structure and no spin, and a hybrid's energy for a metal is a doubtful zero. Edges and peaks count from the Fermi level, and the near atoms' places from the defect, with z rising through the oxide from interface 1 to 2. The barrier runs from the Fermi level to the oxide's conduction edge. The bands' shift fades towards a far electrode because the two are shorted. The barrier's shift follows that of the bands back to the nearer interface, and a positive one raises the electrode's effective work function.", "the_site_in_the_clean_stack_in_r²SCAN": [{"atom": "Ti130", "bonds_angstrom": ["O 1.78", "N 2.11", "N 2.14", "N 2.14", "N 2.18", "N 2.44"], "bader_charge": 2.07}], "formation_energy_eV": {"HSE06": 1.72, "LAK": 1.71, "r²SCAN": 1.71, "PBEsol": 1.82}, "electron_barrier_of_the_clean_interface_eV": {"HSE06": 1.35, "LAK": 1.17, "r²SCAN": 1.09, "PBEsol": 0.96}, "shift_of_that_barrier_eV": {"HSE06": 0.08, "LAK": 0.08, "r²SCAN": 0.08, "PBEsol": 0.08}, "agreement_of_the_functionals": {"formation_energy": "the same sign in all, with a spread of 0.11 eV, or 6% of its mean size", "shift_of_the_barrier": "the same sign in all, with a spread of 0.00 eV, or 0% of its mean size"}, "relaxed_structure": {"r²SCAN": {"bonds_angstrom": {"Al283": {"O271": 1.79, "N115": 2.09, "N105": 2.09, "N111": 2.12, "N127": 2.15}}, "largest_move_of_a_host_atom_angstrom": {"within 5 Å": 0.14, "beyond": 0.1}, "near_atoms_angstrom": {"Al283": [0.0, 0.0, 0.0], "O271": [-0.12, 0.33, 1.75], "N115": [0.45, -2.01, -0.32], "N105": [-2.0, -0.44, -0.4], "N111": [-0.37, 2.04, -0.46], "N127": [2.07, 0.4, -0.41], "N103": [0.05, -0.01, -2.45], "Ti123": [-2.46, 1.58, -0.32], "Ti119": [2.56, -1.58, 0.08], "Ti129": [1.71, 2.49, -0.04], "Ti109": [-1.68, -2.55, 0.01], "Ti97": [0.47, -2.05, -2.39], "Ti81": [-1.98, -0.45, -2.48], "Ti93": [-0.34, 2.06, -2.44], "Ti104": [2.08, 0.39, -2.43], "O264": [1.5, 2.37, 1.7], "Ta237": [0.34, 1.53, 3.1]}}}, "other_minima_without_the_electronic_search": {"r²SCAN": [{"eV_higher": 0.37, "bonded_to": "two N, two O and one Ti"}, {"eV_higher": 0.81, "bonded_to": "five N and one O"}]}, "electrons": {"HSE06": {"oxide_edges_nearest_the_defect_in_the_clean_stack_eV": {"valence": -3.43, "conduction": 1.35}, "bader_charges": {"Al283": 2.53, "O271": -1.35, "N115": -1.85, "N105": -1.82, "N111": -1.8, "N127": -1.8}, "their_changes_from_the_clean_stack": {"O271": -0.2, "N115": -0.12, "N105": -0.11, "N111": -0.1, "N127": -0.1}, "spin_on_the_near_atoms_muB": 0.0, "shift_of_the_oxide's_bands_eV_by_distance_from_that_interface": {"4 Å": 0.05, "8 Å": 0.06, "10 Å": 0.06, "13 Å": 0.05, "17 Å": 0.03}}, "LAK": {"oxide_edges_nearest_the_defect_in_the_clean_stack_eV": {"valence": -2.74, "conduction": 1.17}, "bader_charges": {"Al283": 2.55, "O271": -1.35, "N115": -1.86, "N105": -1.83, "N111": -1.8, "N127": -1.81}, "their_changes_from_the_clean_stack": {"O271": -0.21, "N115": -0.12, "N105": -0.11, "N111": -0.1, "N127": -0.1}, "spin_on_the_near_atoms_muB": 0.0, "shift_of_the_oxide's_bands_eV_by_distance_from_that_interface": {"4 Å": 0.05, "8 Å": 0.06, "10 Å": 0.06, "13 Å": 0.05, "17 Å": 0.03}}, "r²SCAN": {"oxide_edges_nearest_the_defect_in_the_clean_stack_eV": {"valence": -2.63, "conduction": 1.09}, "bader_charges": {"Al283": 2.54, "O271": -1.33, "N115": -1.82, "N105": -1.79, "N111": -1.76, "N127": -1.76}, "their_changes_from_the_clean_stack": {"O271": -0.21, "N115": -0.13, "N105": -0.12, "N111": -0.11, "N127": -0.11}, "spin_on_the_near_atoms_muB": 0.0, "shift_of_the_oxide's_bands_eV_by_distance_from_that_interface": {"4 Å": 0.05, "8 Å": 0.06, "10 Å": 0.06, "13 Å": 0.05, "17 Å": 0.03}}, "PBEsol": {"oxide_edges_nearest_the_defect_in_the_clean_stack_eV": {"valence": -2.3, "conduction": 0.96}, "bader_charges": {"Al283": 2.47, "O271": -1.27, "N115": -1.73, "N105": -1.7, "N111": -1.67, "N127": -1.68}, "their_changes_from_the_clean_stack": {"O271": -0.22, "N115": -0.14, "N105": -0.13, "N111": -0.12, "N127": -0.11}, "spin_on_the_near_atoms_muB": 0.0, "shift_of_the_oxide's_bands_eV_by_distance_from_that_interface": {"4 Å": 0.05, "8 Å": 0.06, "10 Å": 0.06, "13 Å": 0.05, "17 Å": 0.03}}}, "run_times": ["search of the defect's forms with the learned potential PET-MAD (282 atoms): 133 s on 16 vCPUs (AMD EPYC).", "relaxation with r²SCAN, 4 runs (282 atoms): 140 to 578 s each on 16 vCPUs (AMD EPYC).", "single point with r²SCAN, 4 runs (282 atoms): 389 to 1,254 s each on 32 vCPUs (AMD EPYC).", "relaxations with a learned potential, and not DFT (282 atoms): 12 s on one shared H100.", "single point with HSE06, 2 runs (282 atoms): 227 to 228 s each on one H200.", "single point with LAK, 2 runs (282 atoms): 669 to 1,368 s each on 32 vCPUs (AMD EPYC).", "single point with PBEsol, 2 runs (282 atoms): 450 to 966 s each on 32 vCPUs (AMD EPYC)."]}